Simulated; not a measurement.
{"formula": "ZnWN2", "space_group": "P6_3/mmc", "property": "infrared spectrum", "method": {"name": "r²SCAN, from the harmonic vibrations at Γ and the Born charges", "program": "dft", "known_error": "In our tests of r²SCAN on 200 measured infrared and Raman lines of 41 crystals, half of the frequencies were within 1.6% and nine in ten within 7%, soft ones worst, but no intensity was compared with a measurement."}, "notes": ["By symmetry, the optical modes are A1g + E1g + 2E2g, seen in Raman spectra alone; 2A2u + 2E1u, seen in infrared spectra alone; and 2B1g + 2B2u + 2E2u, seen in neither.", "Only a few kinds of bond are examined in naming a mode's motion, so it may also stretch others.", "The lines are at their harmonic, transverse frequencies. Stability away from Γ wasn't calculated. Intensities are areas, averaged over directions and for a mole of the formula as it's written. A relative one has the largest as 100, and is null where symmetry forbids the line. Brackets give the direction of the field that is absorbed. Only the main shares of the kinetic energy are given.", "The values leave out spin–orbit coupling."], "caution": "The crystal's structure or ground state is in some doubt; see the notes after the results.", "structure": {"cell": {"a": 2.904, "c": 10.768}, "sites": [["Zn", "2a", 0, 0, 0], ["W", "2c", "1/3", "2/3", 0.25], ["N", "4f", "1/3", "2/3", 0.6294]], "relaxed_in": "r²SCAN", "starting_structure": "a calculated one from the Open Quantum Materials Database"}, "values": {"infrared_active_lines": 4, "strongest_line_cm-1": 509, "its_intensity_km_per_mol": 1327, "total_intensity_km_per_mol": 2513, "highest_polar_longitudinal_frequency_cm-1": 720, "lines": [{"frequency_cm-1": 53, "symmetry": "E2g", "relative_intensity": null, "raman_active": true, "kinetic_energy": "W 87%"}, {"frequency_cm-1": 76, "symmetry": "E2u", "relative_intensity": null, "raman_active": false, "kinetic_energy": "Zn 100%"}, {"frequency_cm-1": 88, "symmetry": "E1u (⊥ c)", "relative_intensity": 17, "raman_active": false, "kinetic_energy": "Zn 76%, W 21%"}, {"frequency_cm-1": 151, "symmetry": "B1g", "relative_intensity": null, "raman_active": false, "kinetic_energy": "W 91%"}, {"frequency_cm-1": 227, "symmetry": "A2u (∥ c)", "relative_intensity": 20, "raman_active": false, "kinetic_energy": "Zn 76%, W 20%"}, {"frequency_cm-1": 248, "symmetry": "B2u", "relative_intensity": null, "raman_active": false, "kinetic_energy": "Zn 98%"}, {"frequency_cm-1": 486, "symmetry": "E1g", "relative_intensity": null, "raman_active": true, "kinetic_energy": "N 100%", "motion": "stretches W–N and Zn–N"}, {"frequency_cm-1": 489, "symmetry": "E2u", "relative_intensity": null, "raman_active": false, "kinetic_energy": "N 100%", "motion": "stretches W–N and Zn–N"}, {"frequency_cm-1": 498, "symmetry": "E2g", "relative_intensity": null, "raman_active": true, "kinetic_energy": "N 87%", "motion": "stretches W–N and Zn–N"}, {"frequency_cm-1": 509, "symmetry": "E1u (⊥ c)", "relative_intensity": 100, "raman_active": false, "kinetic_energy": "N 87%", "motion": "stretches W–N and Zn–N"}, {"frequency_cm-1": 638, "symmetry": "A2u (∥ c)", "relative_intensity": 52, "raman_active": false, "kinetic_energy": "N 86%", "motion": "stretches W–N and Zn–N"}, {"frequency_cm-1": 733, "symmetry": "B1g", "relative_intensity": null, "raman_active": false, "kinetic_energy": "N 91%", "motion": "stretches W–N and Zn–N"}, {"frequency_cm-1": 733, "symmetry": "B2u", "relative_intensity": null, "raman_active": false, "kinetic_energy": "N 98%", "motion": "stretches Zn–N and W–N"}, {"frequency_cm-1": 745, "symmetry": "A1g", "relative_intensity": null, "raman_active": true, "kinetic_energy": "N 100%", "motion": "stretches W–N and Zn–N"}]}, "ground_state": {"method": "r²SCAN", "program": "dft", "energy_above_hull_meV_per_atom": 35, "magnetic_order": "none"}, "notes_on_the_results": {"notes": ["The Born charges, as means over directions and each element's atoms, are 2.91 for Zn, 1.56 for W and −2.23 for N. A line's dipole needn't follow from the mean Born charges, since their principal values run from 2.54 to 3.63 for Zn and from 1.02 to 1.83 for W.", "The remaining notes are on the crystal's structure and ground state.", "Another structure of this formula, one built by analogy with a form of ZnMoN₂, in space group P6_3mc, lies 24 meV per atom below the crystal.", "In r²SCAN, a gap as narrow as this crystal's is often half the real one, or less."]}, "run_times": {"this_property": ["r²SCAN DFPT Γ-point phonons, permittivity and Born charges with their ground state (8 atoms, 243 k-points, further k-points of its own for the field's response): 15 s on 16 vCPUs (AMD EPYC)."]}}